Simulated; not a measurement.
{"formula": "Sr2ZnPdO5", "space_group": "Cmc2_1", "property": "point defect", "of": {"defect": "Nd on Pd's site"}, "method": {"name": "DD-RSH-CAM supercell at one k-point, with the atoms held where r²SCAN left them after a search in PBEsol, and corrected for its size, with the 4f electrons of Nd held in the core, as many as Nd³⁺ has", "program": "VASP 6.6.1, with our DFT code for the band gap and the permittivities, and pydefect 0.10.1 for the correction", "known_error": "This sort of defect wasn't checked systematically, but donors' levels deeper than 0.1 eV were 0.4 eV from measured ones on average, and anion vacancies' 0.2 eV; any level at which the 4f shell of Nd gains or loses an electron is missing, and so is any charge that needs one."}, "notes": ["Charges from +1 to −1 were calculated, in a supercell of 90 atoms whose images lie 10.3 Å apart. There, at one mean-value k-point, away from Γ, VASP relaxed ten defect structures with PBEsol, and then, with r²SCAN, the best at each charge that the defect held. A relaxation stops, often at its first step in the second functional, once it is predicted to gain under 4 meV more in the first or 8 meV in the second, and that gain is counted. One that runs out of steps may have up to 50 meV left. The size correction (after Kumagai and Oba) uses a static permittivity of 12.5 to 17.6 by axis.", "VASP then ran DD-RSH-CAM on three of the defect's structures and on the perfect cell, with the atoms held. Those are the states that were stable in r²SCAN or might become so, and the hybrid hasn't tested any other charge. The valence-band top is the perfect cell's highest level, moved by r²SCAN's step from its k-point to the true top, and the gap of 2.9 eV is DD-RSH-CAM's by our DFT code. DD-RSH-CAM's share of exact exchange falls from 100% at short range to 18% at long range, which is the inverse of the crystal's electronic permittivity, and is half way between at 0.3 Å. Where a band edge is made of d levels whose shell isn't full, DD-RSH-CAM's gap can be far too wide: by 1 to 3 eV in the monoxides from MnO to NiO (Liu et al., 2020, J. Phys.: Condens. Matter 32, 015502). In our tests it is 0.7 eV too wide in TiO₂, whose shell is empty, and in LiCoO₂, whose cobalt has no moment, it is 6.5 eV where HSE06 gives 4.2.", "The 4f electrons of Nd are held in the core, so any band edge, level or trapping that they would bring is left out.", "This Nd has no valence electron left to give once the defect's charge is −1, so at +1 the further holes are on the host's atoms. Only the nearest neighbours are listed, so longer bonds may be left out.", "The remaining notes are on the crystal's structure and ground state.", "The gap of an oxide of Zn, Cd, In or tetravalent Sn in r²SCAN is often half the real one."], "caution": "Some of these results are doubtful; see the notes after them.", "values": {"host_band_gap_eV": 2.94, "stable_charges": [1, 0, -1], "further_charges_may_be_stable": true, "transition_levels": [{"charges": "+1/0", "above_valence_band_eV": 0.39, "below_conduction_band_eV": 2.56}, {"charges": "0/-1", "above_valence_band_eV": 0.81, "below_conduction_band_eV": 2.14}]}, "structure": {"cell": {"a": 3.28, "b": 14.184, "c": 10.296}, "sites": [["Sr", "4a", 0, 0.0998, 0], ["Sr", "4a", 0, 0.1297, 0.3717], ["Zn", "4a", 0, 0.4496, 0.2193], ["Pd", "4a", 0, 0.2174, 0.6521], ["O", "4a", 0, 0.0723, 0.6232], ["O", "4a", 0, 0.2745, 0.0289], ["O", "4a", 0, 0.2989, 0.2735], ["O", "4a", 0, 0.358, 0.678], ["O", "4a", 0, 0.4989, 0.3881]], "relaxed_in": "r²SCAN", "starting_structure": "a calculated one from the Alexandria database"}, "ground_state": {"method": "r²SCAN", "program": "our DFT code", "energy_above_hull_meV_per_atom": 63, "magnetic_order": "none"}, "notes_on_the_results": {"notes": ["As the Fermi level rises through the gap, the defect's charge goes from +1 to 0, then −1. (+1/0) lies 0.39 eV above the valence-band top and 2.56 eV below the conduction-band bottom. (0/−1) lies 0.81 eV above the valence-band top and 2.14 eV below the conduction-band bottom.", "Counting from the valence-band top, the study from r²SCAN's energies, in HSE06's gap of 1.9 eV, has (0/−1) at 0.30 eV. That puts (0/−1) 1.62 eV below HSE06's conduction-band bottom. That study's energy at a charge of 0 isn't plain r²SCAN's, whose self-interaction tends to spread a carrier. The trapped hole's energy is taken from its orbital, as calculated in the same structure without that carrier.", "At a charge of −1, it has 6 O at 2.27 to 2.38 Å, where Pd had 6 O at 2.01 to 2.08 Å. At a charge of 0, with one unpaired electron and 61% of the atoms' spin on one O, it has 6 O at 2.26 to 2.45 Å, where Pd had 6 O at 2.01 to 2.08 Å. At a charge of +1, it has 6 O at 2.23 to 2.57 Å, where Pd had 6 O at 2.01 to 2.08 Å, and lies 0.5 Å off the site, and one O atom has moved 0.9 Å off its site, and two O have formed a bond of 1.53 Å.", "At a charge of 0, DD-RSH-CAM leaves a force of 1.3 eV/Å, net of any in the perfect cell, on an atom, so that state might gain up to some tenths of an eV by relaxing. With self-interaction taken out, the study in r²SCAN traps a hole 0.30 eV from the valence-band top, at a charge of 0. Methods can differ by half an eV or more on such a carrier, even on one structure.", "No starting structure put a second hole into the first one's distortion, so a state with two may lie lower than any here, which would deepen its level or add one."]}, "run_times": {"this_property": ["Our DFT code, r²SCAN DFPT permittivity and Born charges with their ground state (18 atoms, 120 k-points, further k-points of its own for the field's response): 63 s on 16 vCPUs (Intel Xeon).", "Our DFT code, RPA@r²SCAN dielectric matrix at one q-point with its ground state (18 atoms, 3 k-points, 999 empty bands, 150 eV screening cutoff): 30 s on 16 vCPUs (Intel Xeon).", "Our DFT code, DD-RSH-CAM single point (18 atoms, 80 k-points): 4.2 min on 16 vCPUs (Intel Xeon).", "Our DFT code, DD-RSH-CAM's screened stand-in single point with band energies (18 atoms, 80 k-points, bands at 4 k-points): 4.7 min on 16 vCPUs (Intel Xeon).", "Our DFT code, r²SCAN single point (18 atoms, 81 k-points): 49 s on 4 vCPUs (Intel Xeon).", "Our DFT code, HSE06 single point with band energies (18 atoms, 80 k-points, bands at 4 k-points): 2.2 min on 16 vCPUs (AMD EPYC).", "Our DFT code, r²SCAN single point with band energies (18 atoms, 80 k-points, bands at 4 k-points): 23 s on 4 vCPUs (Intel Xeon).", "Our DFT code, r²SCAN DFPT Γ-point phonons, permittivity and Born charges with their ground state (18 atoms, 120 k-points, further k-points of its own for the field's response): 76 s on 16 vCPUs (AMD EPYC).", "pydefect, finite-size charge corrections, 21 runs: 2 to 4 s each on 4 vCPUs, summing to 53 s.", "Its runs, timed or not, include those on the perfect crystal, and the semilocal search for the defect's structures."]}}